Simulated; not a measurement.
{"formula": "Ca2BiSb2", "space_group": "P4/mbm", "property": "electric field gradients and quadrupole couplings", "method": {"name": "r²SCAN+rVV10", "program": "dft", "known_error": "In our tests on 74 crystals, 83 quadrupole couplings of various elements lay typically 10% from the measured ones, and within 25% four times in five, though small ones can be far off."}, "notes": ["The gradients are for atoms at rest. Vzz is the tensor's principal value of largest size. A coupling is the size of eQVzz/h, for the isotope's tabulated quadrupole moment Q (Stone, IAEA, INDC(NDS)-0833, 2021, and for Bi arXiv:2503.19488). The gradients are calculated with harder PAW data than usual, which can change the gradients at elements other than Bi by about a tenth.", "Spin–orbit coupling is left out, which can move the gradients at and beside Bi and Sb. In our tests it moved some heavy elements' by next to nothing, and Bi's in Bi₂Se₃ by over half."], "caution": "Some of these results are doubtful; see the notes after them.", "structure": {"cell": {"a": 8.425, "c": 4.245}, "sites": [["Ca", "4g", 0.1486, 0.6486, 0], ["Bi", "2b", 0, 0, 0.5], ["Sb", "4h", 0.3448, 0.8448, 0.5]], "relaxed_in": "r²SCAN+rVV10", "starting_structure": "a calculated one from the Alexandria database"}, "values": {"sites": {"Ca": {"Vzz_1e21_V_per_m2": 2.05, "asymmetry": 0.39, "isotope": "43Ca", "quadrupole_coupling_size_MHz": 2.03, "highest_NQR_line_MHz": 0.428}, "Bi": {"Vzz_1e21_V_per_m2": -68.0, "asymmetry": 0.0, "Vzz_axis": "along c", "isotope": "209Bi", "quadrupole_coupling_size_MHz": 694, "highest_NQR_line_MHz": 116}, "Sb": {"Vzz_1e21_V_per_m2": 23.0, "asymmetry": 0.22, "isotope": "121Sb", "quadrupole_coupling_size_MHz": 302, "highest_NQR_line_MHz": 89.7}}}, "ground_state": {"method": "r²SCAN+rVV10", "program": "dft", "energy_above_hull_meV_per_atom": 82, "magnetic_order": "none"}, "notes_on_the_results": {"notes": ["By Löwdin's projections, Bi's p orbital along the axis of Vzz holds 1.30 electrons, and the two across it 0.89 each on average. These counts move charge from anions to cations, so they compare only between sites with like neighbours, and to about 0.03 electron. In our tests such counts followed large changes of a gradient, but not always those of about 10%.", "At Ca and Sb, a coarser mesh of k-points may change the gradient by up to a quarter, or by 0.04 × 10²¹ V/m² where it is small.", "The remaining notes are on the crystal's structure and ground state.", "Another structure of this formula, one built by analogy with a form of Ba₂BiSb₂, in space group Immm, lies 39 meV per atom below the crystal."]}, "run_times": {"this_property": ["r²SCAN+rVV10 single point with electric field gradients, 2 runs (10 atoms, 800 eV cutoff): 49 s (648 k-points) and 74 s (1,274 k-points) on 16 vCPUs (Intel Xeon).", "r²SCAN+rVV10 single point (10 atoms, 300 k-points): 51 s on 4 vCPUs (Intel Xeon).", "Together these used 36 vCPU-minutes."]}}